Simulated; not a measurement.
{"formula": "Sc2ZrGaN", "space_group": "P4/mmm", "property": "optical response and colour of a metal", "method": {"name": "r²SCAN", "program": "dft", "known_error": "In our tests on 21 metals, its reflectance near 633 nm missed the measured one by 4 percentage points in the median, but by 19 to 28 in copper, TiN and AuAl₂, and in an earlier test by 38 in VN."}, "notes": ["The spectrum is that of independent particles, without local fields or spin–orbit coupling. The free electrons' damping isn't calculated, but taken as 0.1 eV. The transitions between bands are smeared by 0.1 eV, and their lifetimes, which would smooth peaks and dips, are left out.", "A reflectance is a flat surface's at normal incidence, and the colour is that of its mirror reflection in daylight. They and ε are means over polarisations. The film is free-standing and has that mean ε, and the sunlight is AM1.5G. The sphere is far smaller than the wavelength, and a value for a range is a mean over photon energy.", "The lowest plasmon is taken as the first energy at which ε₁ rises through zero with an ε₂ under 2, or under 5 if that zero is sharp. The strongest peak of energy loss can lie far higher. Over 8 eV ε₁ often grazes zero, so the plasmon can be many eV wide, and another zero could have counted. Its energy hasn't been tested against measurement."], "values": {"unscreened_plasma_energy_of_free_electrons_eV": 3.77, "least_unscreened_plasma_energy_over_polarisations_eV": 3.57, "polarisation_of_plasmon_and_onset": "along c", "lowest_plasmon_eV": 8.51, "interband_onset_eV": null, "reflectance_percent": {"450 nm": 53, "550 nm": 55, "633 nm": 55, "650 nm": 53}, "permittivity_at_633_nm": {"ε1": 18, "ε2": 29}, "interband_ε2": {"0.5 eV": 6.9, "0.75 eV": 2.5, "1 eV": 10, "1.25 eV": 14, "1.5 eV": 11, "2 eV": 30, "3 eV": 16, "5 eV": 8.1}, "colour_CIELAB": {"L*": 79, "a*": 0, "b*": 2, "C*": 2}, "sunlight_absorbed_by_an_opaque_piece_percent": 51, "daylight_through_a_10_nm_film_percent": 17, "width_of_hyperbolic_range_eV": 0.0, "absorption_of_a_small_sphere_in_water_um2_per_um3": {"400 to 700 nm": 12, "700 to 1350 nm": 3.9}, "mean_interband_ε2_from_800_to_2500_nm": 8.8}, "structure": {"cell": {"a": 4.356, "c": 4.442}, "sites": [["Sc", "2e", 0, 0.5, 0.5], ["Zr", "1a", 0, 0, 0], ["Ga", "1c", 0.5, 0.5, 0], ["N", "1b", 0, 0, 0.5]], "relaxed_in": "r²SCAN", "starting_structure": "a calculated one from the Alexandria database"}, "ground_state": {"method": "r²SCAN", "program": "dft", "energy_above_hull_meV_per_atom": 67, "magnetic_order": "none"}, "notes_on_the_results": {"notes": ["The free electrons' plasma energy is 3.77 eV (3.6 across c and 4.1 along c). The plasmon is given for light polarised along c, where the crystal conducts best. That polarisation's ε₁ first rises through zero at 0.78 eV, but with an ε₂ of 5.7 that is too damped to count as a plasmon. The lowest zero that is sharp, or has little loss, is the plasmon at 8.51 eV.", "Up to 8 eV, the mean ε₂ of the transitions between bands has local peaks of 30 at 2.1 eV and 9.9 at 5.5 eV. For light polarised along c, the ε₂ of the transitions between bands is already over 1 at 0.3 eV, the lowest energy that is looked at, so no onset is given. But it falls under 1 higher up. Counting only energies below 5 eV, it stays there longest from 0.45 eV, and that stretch ends at 0.69 eV. A clear window, in which it stays under 1 just above the plasmon, is looked for only where the plasmon lies under 5 eV.", "Between 0.5 and 5 eV, a small sphere of it in water absorbs with its most prominent peak at 3.73 eV, where its cross-section for each volume is 56 μm² per μm³ and ε is −2.7 + 6.5i for the polarisation that absorbs most. The sphere's plasmon needs ε₁ near −3.5 and a small ε₂.", "From 2.29 eV to 2.74 eV, ε₁ is negative for one polarisation and positive for another, and that is the widest of several such stretches. But to count as hyperbolic it has to be larger in size than ε₂ in both, and no such range is 0.05 eV wide. Within that stretch it comes nearest at 2.44 eV, where ε is 4.1 + 21i across c and −3.9 + 21i along c."]}, "run_times": {"this_property": ["r²SCAN single point with independent-particle optics (5 atoms, 686 k-points, 68 bands, k·p interpolation between the k-points): 31 s on 4 vCPUs (AMD EPYC)."]}}